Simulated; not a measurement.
{"formula": "NaBr", "space_group": "Fm-3m", "property": "relaxed structure and ground state", "method": {"name": "rVV10", "program": "VASP 6.6.1", "in_general": "The crystal is relaxed with density functional theory in VASP, a plane-wave PAW code, using rVV10, a nonlocal van der Waals functional, with spin. DFT starts from a learned potential's guess (PET-MAD or PET-OMat) where that lies near the starting structure, and from the starting structure too where the guess goes far. A few collinear magnetic orders are tried wherever a moment survives, and the relaxation keeps the starting symmetry unless such an order lowers it. All this is at 0 K, for perfectly ordered crystals, without zero-point energy, spin–orbit coupling or a Hubbard U. VASP gives the energies, forces and stresses, and our own optimiser moves the atoms and the cell, with the stress corrected for the finite cutoff."}, "values": {"volume_Å3_per_atom": 26.29, "density_g_per_cm3": 3.25, "formation_energy_eV_per_atom": -1.622, "band_gap_eV": 3.86, "least_direct_gap_eV": 3.86, "magnetic_order": "none"}, "structure": {"cell": {"a": 5.947}, "sites": [["Na", "4a", 0, 0, 0], ["Br", "4b", 0.5, 0.5, 0.5]], "relaxed_in": "rVV10", "starting_structure": "a measured one from the Crystallography Open Database", "before_relaxation": {"space_group": "Fm-3m", "cell": {"a": 5.974}, "sites": [["Na", "4a", 0, 0, 0], ["Br", "4b", 0.5, 0.5, 0.5]]}}, "measured": ["Measured at 305 K: a = 5.974 Å (Deshpande, Acta Crystallographica, 1961; COD 9007464). The relaxed volume is 1.4% smaller."], "notes_on_the_results": {"notes": ["Relaxed NaBr: space group Fm-3m, 2 atoms in the primitive cell, 26.29 Å³ per atom, 3.25 g/cm³", "Neighbours: Na has 6 Br at 2.97 Å [NaBr₆ octahedron]. Br has 6 Na at 2.97 Å.", "Formation energy: −1.622 eV per atom, from bcc Na (space group Im-3m) and solid Br₂ (space group Cmce).", "Magnetism: no moments survive from a start with parallel spins.", "Band gap (rVV10): 3.86 eV, direct, at Γ."]}, "run_times": {"this_calculation": ["VASP, rVV10 single point, 2 runs (2 atoms): 6 s (5×5×5 k-mesh, spin-polarised, light settings) and 9 s (7×7×7 k-mesh) on 16 vCPUs (AMD EPYC).", "The learned potential PET-OMat, finite-difference Hessian to precondition DFT's relaxation (2 atoms): 11 s on 4 vCPUs (AMD EPYC).", "VASP, rVV10 relaxation (2 atoms, 5×5×5 k-mesh, 3 steps): 26 s on 16 vCPUs (Intel Xeon).", "VASP, rVV10 single point with band energies (2 atoms, 6×6×6 k-mesh, bands at 47 k-points): 15 s on 16 vCPUs (AMD EPYC).", "Together these used 16 vCPU-minutes."]}}